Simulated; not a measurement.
{"formula": "Pt12CuSn3", "space_group": "P4/mmm", "property": "plasma frequency and Fermi velocity", "method": {"name": "r²SCAN", "program": "The DFT code and BoltzTraP2 26.3.1", "known_error": "In our tests on 28 metals, its plasma frequencies missed the measured ones by 13% in the median and were mostly too high, most of all in the magnets Fe and FeSn, at 1.7 and 2.6 times the measured."}, "notes": ["BoltzTraP2 interpolated the bands from 1309 irreducible k-points. The sums over the Fermi surface are at 300 K, without spin–orbit coupling. The plasma frequency is Drude's, unscreened. All electrons are taken to have one mean free path λ, which isn't calculated. Correlations that make electrons heavier are left out."], "values": {"plasma_frequency_eV": 2.95, "rms_fermi_velocity_1e5_m_per_s": 2.83, "resistivity_times_mean_free_path_1e-16_ohm_m2": 17.7, "lowest_plasma_frequency_eV": 1.65, "highest_plasma_frequency_eV": 3.42, "resistivity_times_mean_free_path_along_best_axis_1e-16_ohm_m2": 13.7, "resistivity_times_mean_free_path_along_worst_axis_1e-16_ohm_m2": 43.0}, "structure": {"cell": {"a": 3.984, "c": 15.965}, "sites": [["Pt", "1a", 0, 0, 0], ["Pt", "1b", 0, 0, 0.5], ["Pt", "2g", 0, 0, 0.247], ["Pt", "4i", 0, 0.5, 0.1169], ["Pt", "4i", 0, 0.5, 0.3726], ["Cu", "1c", 0.5, 0.5, 0], ["Sn", "1d", 0.5, 0.5, 0.5], ["Sn", "2h", 0.5, 0.5, 0.2403]], "relaxed_in": "r²SCAN", "starting_structure": "a calculated one from the Alexandria database"}, "ground_state": {"method": "r²SCAN", "program": "dft", "energy_above_hull_meV_per_atom": 17, "magnetic_order": "none"}, "notes_on_the_results": {"notes": ["The plasma frequency is 3.42 eV in the ab plane and 1.65 along c, with a root mean square of 2.95. On their own k-mesh, these sums have 0.66 states per eV and atom at the Fermi level.", "The resistivity times λ is 13.7 × 10⁻¹⁶ Ω m² in the ab plane and 43.0 along c, with a harmonic mean of 17.7."]}, "run_times": {"this_property": ["r²SCAN single point with band energies, 10 runs (16 atoms, 196 k-points): from 16 s (bands at 40 k-points) to 79 s (bands at 320 k-points) on 16 vCPUs (Intel Xeon), summing to 8.7 min.", "BoltzTraP2, band interpolation and Boltzmann transport, 5 runs (16 atoms, 13 bands): from 4 s (40 irreducible k-points) to 21 s (1,309 irreducible k-points) on 4 vCPUs (AMD EPYC), summing to 45 s.", "Together these used 2.4 vCPU-hours."]}}